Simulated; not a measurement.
{"formula": "ZrAg2", "space_group": "Cmcm", "property": "magnetic ordering temperature, exchange couplings and magnons", "method": {"name": "r²SCAN linear response, with a classical Monte Carlo", "program": "The DFT code and UppASD 6.0.2"}, "notes": ["The spins are turned slightly, with all the electrons free to relax, and the energy is mapped on E = −Σ J e·e over pairs of unit vectors, so a positive J favours parallel spins.", "The model leaves out anisotropy, which can hold a collinear order against a small gain.", "The Curie–Weiss temperature is much rougher than an ordering temperature, and can have the wrong sign where couplings compete.", "A coupling's neighbours are the number of such pairs that an atom of its first site has, on average.", "The remaining notes are on the crystal's structure and ground state.", "r²SCAN can give a metal moments that are too large, or that the real one lacks, and can choose the wrong order."], "caution": "Some of these results are doubtful; see the notes after them.", "values": {"neel_temperature_K": null, "mean_field_temperature_K": null, "curie_weiss_temperature_K": 322, "model_keeps_the_order": false, "magnon_bandwidth_meV": null, "mean_spins_with_what_they_induce_μB": {"Zr": 0.66}, "chief_couplings": [{"pair": "Zr–Zr", "distance_Å": 3.23, "neighbours": 2, "spins": "parallel", "J_meV": 45.6}, {"pair": "Zr–Zr", "distance_Å": 3.9, "neighbours": 2, "spins": "parallel", "J_meV": -2.6}, {"pair": "Zr–Zr", "distance_Å": 4.95, "neighbours": 2, "spins": "parallel", "J_meV": 0.9}, {"pair": "Zr–Zr", "distance_Å": 5.09, "neighbours": 2, "spins": "parallel", "J_meV": -1.1}, {"pair": "Zr–Zr", "distance_Å": 5.14, "neighbours": 8, "spins": "opposed", "J_meV": -1.3}, {"pair": "Zr–Zr", "distance_Å": 7.1, "neighbours": 4, "spins": "parallel", "J_meV": 0.9}]}, "structure": {"cell": {"a": 8.955, "b": 5.091, "c": 4.952}, "sites": [["Zr", "4c", 0, 0.2035, 0.25], ["Ag", "8g", 0.1716, 0.6925, 0.25]], "relaxed_in": "r²SCAN", "starting_structure": "a calculated one from the Alexandria database"}, "ground_state": {"method": "r²SCAN", "program": "dft", "energy_above_hull_meV_per_atom": 27, "magnetic_order": "antiferromagnetic"}, "notes_on_the_results": {"notes": ["In this calculation it is a metal.", "All of one atom's couplings add up to: Zr +100 meV. In such a sum each counts as positive where it favours this order. The model fades them out between 12 and 24 Å, and each sum is of the faded ones, though the chief couplings are given whole. In the model, parallel spins lie 8.6 meV per spin above this order, with the structure held.", "Cooled in UppASD, the model ends in a spiral or canted state, 0.64 meV per spin below this order. That gain is 1.3% of the cooled state's energy. In that state the Zr–Zr pairs at 3.90 Å that are parallel in this order have a mean cosine of −0.81, and the Zr–Zr pairs at 5.14 Å that are opposed in this order have a mean cosine of +0.31.", "In a classical Monte Carlo (UppASD) the cooled state orders at 154 K, against 393 K in mean field. Since that state isn't the collinear order that was calculated, neither of its temperatures is given as a value. Couplings from small turns may not hold so far from the calculated order, so they suggest only that turning some spins would lower it. Moments this small change their size as they turn, which the model leaves out, so the temperatures may be wrong by a factor of two or more.", "The response is on a k-mesh of 432 points, with a smearing of 0.1 eV.", "A metal's distant couplings converge slowly. In our test on 142 metals of up to 16 atoms, by the force theorem, a k-mesh 1.5 times as fine, with the couplings faded out by 36 Å, changed the mean-field temperature by a median 1%. It changed those stiffnesses and magnon speeds that we would give as values by a median 3%, and one in ten by over 14%, and it reversed the order's stability against small turns in 9 of the metals.", "The remaining notes are on the crystal's structure and ground state.", "Another structure of this formula, one from Alexandria in space group P6/mmm, lies 7 meV per atom below the crystal."]}, "run_times": {"this_property": ["r²SCAN single point (12 atoms, 64 k-points, spin-polarised, light settings): 15 s on 4 vCPUs (Intel Xeon).", "r²SCAN single point with exchange couplings (12 atoms, 432 k-points, spin-polarised): 6.1 min on 16 vCPUs (Intel Xeon).", "UppASD, classical Heisenberg Monte Carlo temperature scan with the model's ground state (4 spins and 2,060 couplings per cell, supercells of some thousands of spins): 20 min on 2 vCPUs (AMD EPYC).", "Together these used 2.3 vCPU-hours."]}}